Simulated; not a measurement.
{"formula": "Tm2Co12P7", "space_group": "P-6", "property": "plasma frequency and Fermi velocity", "method": {"name": "r²SCAN", "program": "Our DFT code and BoltzTraP2 26.3.1", "known_error": "In our tests on 28 metals, its plasma frequencies missed the measured ones by 13% in the median and were mostly too high, most of all in the magnets Fe and FeSn, at 1.7 and 2.6 times the measured."}, "notes": ["BoltzTraP2 interpolated the bands from 120 irreducible k-points. The sums over the Fermi surface are at 300 K, without spin–orbit coupling. The plasma frequency is Drude's, unscreened. All electrons are taken to have one mean free path λ, which isn't calculated. Correlations that make electrons heavier are left out.", "These are the figures of the magnetic order that is given, and can change much with that order.", "The remaining notes are on the crystal's structure and ground state.", "Tm is calculated as trivalent, with its 4f electrons held in the core, so their moment and levels are left out. Its PAW file is pslibrary's, regenerated with an added f projector that was set by agreement with VASP.", "r²SCAN puts the magnetic metals Cr, Fe and Co too low in energy beside many of their compounds, so one that has been made can seem unstable, most of all where that element is among its competing phases.", "r²SCAN can give a metal moments that are too large, or that the real one lacks, and can choose the wrong order."], "structure": {"cell": {"a": 8.896, "c": 3.563}, "sites": [["Tm", "1a", 0, 0, 0], ["Tm", "1d", "1/3", "2/3", 0.5], ["Co", "3j", 0.0998, 0.3935, 0], ["Co", "3j", 0.3936, 0.2145, 0], ["Co", "3k", 0.049, 0.7674, 0.5], ["Co", "3k", 0.5375, 0.1045, 0.5], ["P", "1e", "2/3", "1/3", 0], ["P", "3j", 0.0765, 0.6296, 0], ["P", "3k", 0.2618, 0.0413, 0.5]], "relaxed_in": "r²SCAN", "starting_structure": "a calculated one from the Materials Project"}, "values": {"plasma_frequency_eV": 1.37, "rms_fermi_velocity_1e5_m_per_s": 1.46, "resistivity_times_mean_free_path_1e-16_ohm_m2": 41.2, "lowest_plasma_frequency_eV": 1.07, "highest_plasma_frequency_eV": 1.82, "resistivity_times_mean_free_path_along_best_axis_1e-16_ohm_m2": 22.4, "resistivity_times_mean_free_path_along_worst_axis_1e-16_ohm_m2": 71.3, "spin_polarisation_of_current_percent": 39}, "ground_state": {"method": "r²SCAN", "program": "our DFT code", "energy_above_hull_meV_per_atom": 1, "magnetic_order_without_4f_moments": "ferromagnetic"}, "notes_on_the_results": {"notes": ["The plasma frequency is 1.07 eV in the ab plane and 1.82 along c, with a root mean square of 1.37.", "The resistivity times λ is 71.3 × 10⁻¹⁶ Ω m² in the ab plane and 22.4 along c, with a harmonic mean of 41.2.", "The mean plasma frequency is 1.14 eV for the majority spin and 0.76 eV for the minority spin, which add in squares. In these sums the two spins have 0.26 and 0.13 states per eV and atom, with root-mean-square velocities of 1.50 and 1.39 × 10⁵ m/s. With one relaxation time, the current's spin polarisation is 39%, in favour of the majority spin."]}, "run_times": {"this_property": ["Our DFT code, r²SCAN single point with band energies, 3 runs (21 atoms, 504 k-points, spin-polarised): from 59 s (bands at 42 k-points) to 2.9 min (bands at 320 k-points) on 16 vCPUs (AMD EPYC), summing to 5.4 min.", "BoltzTraP2, band interpolation and Boltzmann transport, 2 runs (21 atoms, 18 bands): 4 s (42 irreducible k-points) and 5 s (120 irreducible k-points) on 4 vCPUs (AMD EPYC).", "Together these used 87 vCPU-minutes."]}}